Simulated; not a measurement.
{"title": "H• breaking the Si–Si chain bond of (*Si)(*SiH)SiH₂, on Si(110), with one H on each top Si atom (after 1 H₂)", "sort": "a radical's attack on a chain bond", "process": "chemical etching, by neutral molecules or atoms in a vacuum, with no ions, light or solvent", "equation": "(*Si)(*SiH)SiH₂ + H(g) → (*Si)SiH₃ + *SiH•", "notation": "A star marks an atom that is bound to the rest of the solid, a dot a dangling bond, and (g) one molecule or atom in the gas.", "surface": "Si(110), with one H on each top Si atom. The surface had already been through (*Si)(*SiH)₂SiH + H₂(g) → (*Si)(*SiH)SiH₂ + *SiH₂. Each earlier step gave the lowest such product that a search found, whatever its barrier.", "molecules": ["H, hydrogen atom"], "series": [{"series": "A radical breaks one of a surface atom's bonds (the etchant: H; the surface: Si(110), with one H on each top Si atom; the site: 1; the atom's end groups: H₂; the atom's bonds to the solid: 2; the atom that the radical attacks: the reacting one; the earlier steps: 1 × H₂; the kind of bond: one to the solid)", "what_changes": "the bond", "here": "to *SiH (a chain bond)"}, {"series": "A radical breaks one of a surface atom's bonds (the etchant: H; the atom's end groups: H₂; the atom's bonds to the solid: 2; the atom that the radical attacks: the reacting one; the earlier steps: 1 × H₂; the kind of bond: one to the solid)", "what_changes": "the surface and its site, and where an atom has unlike bonds the one that breaks", "here": "Si(110), with one H on each top Si atom; site 1; (*Si)(*SiH)SiH₂; bond to *SiH (a chain bond)"}, {"series": "A radical breaks one of a surface atom's bonds (the etchant: H; the surface: Si(110), with one H on each top Si atom; the site: 1; the atom's end groups at first: H; the atom that the radical attacks: the reacting one; the kind of bond: one to the solid; the earlier steps' gas: H₂)", "what_changes": "the number of earlier steps on that atom, and where an atom has unlike bonds the one that breaks", "here": "1, (*Si)(*SiH)SiH₂, bond to *SiH (a chain bond)"}], "method": {"slab": "The slab was cut from the bulk crystal, with 5 atomic layers and an H-capped back. The lowest layer and its H are held. For this record DFT relaxed all but the 24 held atoms of the slab's 86 (Si₆₀H₂₆), in a periodic cell of 11.53 by 10.87 Å at 90° (1.25 nm²) that is 25 Å high. The cell's sides and the held atoms' places were set beforehand, with our DFT code, another plane-wave PAW code.", "dft": "Plane-wave PAW DFT in VASP 6.6.1, with a cutoff of 500 eV, a 2×2 mesh of k-points shifted from Γ by 0.5 and 0.5 of a step, Gaussian smearing of 0.01 eV and a dipole correction. Each gas is one molecule in a box, at the same cutoff. The PAW datasets are VASP's H_GW and Si, whose projectors are applied in real space on slabs. Structures were converged on r²SCAN+rVV10's own forces, to 0.03 eV/Å unless a doubt says otherwise, by our optimiser, in which a learned potential only chooses the next point. Each energy is then a single point from a fresh start, with its total moment held at a whole number. Where a closed shell on a slab had orbitals that polarise easily, or a narrow gap, a start with opposed moments was tried too, and a triplet if that won, if the gap was narrow or, in r²SCAN+rVV10, if one atom had filled and empty levels close together. A molecule with a small gap was tried at other total moments. Other methods began from r²SCAN+rVV10's moments, and on a slab kept an open shell's total. The lowest state is given, and that search can miss a lower one. The values in HSE06-D3(BJ), rev-vdW-DF2 and RPBE are such single points on r²SCAN+rVV10's structures, and not those methods' own minima or saddles. RPBE has no dispersion term, so can put a state that dispersion binds, as it does a large adsorbed molecule, far too high. Short launches in RPBE start each run, seed its spins, and print the charges of r²SCAN+rVV10's orbitals, which they then hold still. Their energies and forces, of which VASP can warn, aren't used. HSE06's exact exchange is on VASP's coarser grid (PRECFOCK = Fast), which by an estimate puts about 1% of such cases off by 0.02 to 0.05 eV, or over 10% of a small value.", "search": "Paths were searched with the potential PET-MAD (PET-MAD-S 1.6, learned from r²SCAN without spin), with D3(BJ) added. From 1 choice of reacting atoms it relaxed 80 poses with the bonds half made, tried to climb from 1 of them to saddles, and drove the bonds from 10 other starts, and found 10 paths, repeats included. The lowest paths, if any, were then tried in DFT. A lower path, or another reaction altogether, may exist. Any barrier between the gas and the path's start wasn't searched for in DFT. Beside those counts, a second search from 23 new starts, with another learned potential, offered DFT no further path. Paths that begin after some other reaction were refused. The lowest product was also sought by a second search, from new starts. Products with no other broken bond were also sought from every side of the bond. DFT's best path from those searches began with the radical already bound. In a further try DFT led the etchant to the bond along 5 open lines, which PET-MAD had helped to choose. On a line, one of the etchant's atoms was held near points 0.2 Å apart while the rest relaxed roughly, and was then let go. Saddles were sought freely from the humps of any line that ended as asked. Of 5 starts, 2 gave the step's new bonds with no other change, and 3 took the etchant to another atom or bond. The path that is given came from that try.", "clusters": "A value “on a cluster” is the slab's in HSE06-D3(BJ), plus the named method's less HSE06-D3(BJ)'s on H13Si5, which is cut from each structure around the reacting atoms, with H on its 8 cut bonds. A gas is its own cluster. Those runs are PySCF's, all-electron and scalar-relativistic (X2C), with density fitting and no counterpoise correction. The functionals are in x2c-TZVPPall with added diffuse functions, and the VV10 and rVV10 terms are evaluated on densities that were converged without them. CCSD(T) is on restricted Hartree–Fock orbitals in x2c-TZVPPall, with a frozen core, and without the empty natural orbitals that MP2 and HSE06 hardly fill. MP2 adds those orbitals and the step to x2c-QZVPPall with diffuse functions, without extrapolating. Whatever the cluster leaves out, such as most of a molecule's binding by dispersion, stays the hybrid's. As a test of the cut, the change from r²SCAN+rVV10 to HSE06-D3(BJ) in the reaction energy differs by 0.09 eV between cluster and slab, or 9% of that value. In six steps of deposition, ωB97M-V's values on a cluster lay a mean 0.07 eV (6%) from its values on the whole slab in our DFT code, mostly binding more, and 0.19 eV (25%) for one adsorption.", "zero_point_terms": "They are harmonic, from the vibrations of 10 atoms at and around the reacting bonds, with all the others held. DFT's are from central differences of 0.03 Å, which soften the turning of an X–H, so that a free H₂'s or HF's reads up to about 200i cm⁻¹. "}, "known_errors": ["For five abstractions of H from silanes and germane by H or Br atoms in the gas, whose measured activation energies are 0.03 to 0.22 eV, r²SCAN+rVV10 and HSE06-D3(BJ) gave no barrier, and CCSD(T) on r²SCAN+rVV10's paths was 67% too low, so all missed our mark. The highest step of one atom's removal didn't predict the measured activation energies of eight whole etches of Si and SiO₂, and missed our mark. Three of those, all by halogens or their atoms, had a stage for which no path to a stable product was found, and the other five were off by 0.8 eV on average (about 80%). These checks, and any counts of repeated searches, are from calculations in our DFT code, another code. The quickest 26 of 28 steps that were searched afresh in both codes had the same sort of outcome, though in one a search found only a part of the path. Their r²SCAN+rVV10 barriers and other energies differed by a mean 0.018 eV (under 2%), and by at most 0.05 eV but for two reaction energies (0.13 and 0.28 eV), whose searches probably found different products. The other 2 weren't compared.", "In a random 44 steps with a whole barrier, a harder search from another seed moved that by a mean 0.04 eV (3%), and lowered no highest saddle by over 0.05 eV, but in two it found only a barrier 0.3 or 0.5 eV (5 or 48%) higher. Of eight with a partial or stray path, it lowered one by 1.05 eV (75% of those barriers' mean). Of 11 with no barrier, it gave a saddle in one. ", "Energies are electronic ones, extrapolated to no smearing, with no zero-point, thermal or entropy terms and no spin–orbit coupling. They hold for this slab and coverage, and the slab's size wasn't varied for this case.", "A surface that earlier steps prepared may not be in its lowest form. ", "An earlier step can leave the site far uphill, by up to 4 eV on diamond and SiC and about 1 eV on H-ended (110) faces of Si and Ge. The next step can relieve that strain, which may then be half or more of its reaction energy."], "doubts": ["Semilocal DFT spreads an unpaired electron too widely, which usually lowers a radical's barriers, and can remove them."], "reacting_bonds": {"mechanism_searched": "The radical binds to the reacting Si atom, and the bond parts. An attack on the bond's other atom is another step.", "site_and_mechanism": "directly", "bonds_to_form": ["Si49–H87"], "bonds_to_break": ["Si49–Si56"]}, "outcome": "No barrier was found along this path. DFT followed it to the reacted state. It starts 0.08 eV below the reactants apart, with the gas's nearest atom 2.5 Å from one of the surface's. The etchant was led in along one line, and was let go 1.7 Å from the atom at which it was aimed. From any point to a later one the energy rose by no more than 0.03 eV. A free etchant may well be drawn to another atom first.", "values": [{"quantity": "barrier from the path's start to its end", "definition": "No saddle was found, in r²SCAN+rVV10. The other methods didn't test that.", "eV": {"r²SCAN+rVV10": 0.0}}, {"quantity": "reaction energy", "definition": "The energy of the path's end less that of the reactants apart. It's negative where the step releases energy. The product is the minimum in which this path ends, and may not be the lowest.", "eV": {"r²SCAN+rVV10": -0.95, "CCSD(T) on a cluster": -0.95, "HSE06-D3(BJ)": -0.93, "rev-vdW-DF2": -1.02, "RPBE": -0.72, "ωB97M-V on a cluster": -0.98}, "agreement": "The slab's 3 methods with dispersion agree on the sign, and span 0.09 eV, or 9% of r²SCAN+rVV10's value. RPBE, without dispersion, has the same sign as r²SCAN+rVV10.", "zero_point_term_to_add_eV": {"r²SCAN+rVV10": 0.18}}], "notes": ["A separate search over sites and conformers found no product of this equation alone that lies more than 0.05 eV below this path's."], "states": {"about": "All of these are r²SCAN+rVV10's, unless a key names another method. An atom's number is its place in the cell, and a bonded neighbour is any atom within about 1.3 times the sum of the covalent radii, which at a saddle can be a mere contact. Energies count from the surface before the step, with any arriving gas far away. Stiff vibrations are the harmonic ones above 1300 cm⁻¹, of the atoms around the reacting bonds alone. An atom's moment is that within its Voronoi cell. A slab's gap and edges are those of the whole thin slab at its k-points, surface states and underside included, so they aren't the material's own. Those points omit Γ, so they can overstate even the slab's gap, and serve only to compare states. The dipole is the whole cell's, and is positive where its positive end is on top. Bader's charges are left out where their basins were doubtful, and on a slab with covalent bonds between like atoms, where their signs can mislead. Hirshfeld's are on another scale, and are usually several times smaller. ", "in_order": [{"state": "the surface before the step", "is": "a minimum", "lengths_Å": {"Si49–Si56": 2.35}, "stiff_vibrations_per_cm": [2147, 2154, 2204, 2222], "bonded_neighbours_Å": {"Si49": "H85 1.48, H73 1.49, Si46 2.34, Si56 2.35", "Si56": "H80 1.49, Si53 2.35, Si49 2.35, Si38 2.36"}, "hirshfeld_charges_e": {"Si49": 0.12, "Si56": 0.07}, "gap_eV": {"r²SCAN+rVV10": 2.07, "HSE06-D3(BJ)": 2.51}, "band_edges_from_the_vacuum_eV": {"r²SCAN+rVV10": {"highest_filled": -5.32, "lowest_empty": -3.25}, "HSE06-D3(BJ)": {"highest_filled": -5.56, "lowest_empty": -3.05}}, "dipole_e_Å": -0.01}, {"state": "the arriving gas", "is": "an atom of H", "bonded_neighbours_Å": {"H87": "none"}, "hirshfeld_charges_e": {"H87": 0.0}, "moments_muB": {"molecule": 1.0, "H87": 1.0}}, {"state": "the path's start", "is": "no minimum, but the outer end of the line along which the etchant was led", "energy_eV": -0.08, "lengths_Å": {"Si49–H87": 3.36, "Si49–Si56": 2.35}}, {"state": "the path's end", "is": "a minimum", "energy_eV": -0.95, "lengths_Å": {"Si49–H87": 1.48, "Si49–Si56": 3.46}, "stiff_vibrations_per_cm": [2149, 2156, 2176, 2221, 2245], "bonded_neighbours_Å": {"Si49": "H85 1.48, H87 1.48, H73 1.49, Si46 2.36", "Si56": "H80 1.49, Si38 2.30, Si53 2.32", "H87": "Si49 1.48"}, "hirshfeld_charges_e": {"Si49": 0.18, "Si56": 0.1, "H87": -0.08}, "moments_muB": {"cell": 1.0, "Si56": 0.55}, "gap_eV": {"r²SCAN+rVV10": 1.22, "HSE06-D3(BJ)": 1.58}, "dipole_e_Å": 0.0}]}, "structures": {"about": "Positions in Å of the reacting groups and the atoms that hold them, with the vacuum along +z. The minima and saddles are r²SCAN+rVV10's. The slab is periodic in its plane, so two bonded atoms may be printed a cell apart.", "the path's start": "Si38 3.88 6.78 12.98; Si46 5.73 2.66 12.94; Si49 5.36 3.60 15.05; Si53 1.92 4.10 14.85; Si56 3.87 5.40 14.90; H73 4.55 2.58 15.77; H80 3.89 6.25 16.12; H85 6.60 3.70 15.85; H87 5.85 1.56 17.68", "the path's end": "Si38 3.84 6.84 12.91; Si46 5.76 2.65 13.06; Si49 5.89 2.90 15.41; Si53 1.91 4.10 14.85; Si56 3.73 5.54 14.80; H73 4.91 3.74 16.15; H80 3.88 6.32 16.06; H85 7.25 3.14 15.93; H87 5.59 1.50 15.79"}, "run_times": ["search for the lowest product with the learned potential PET-MAD and D3(BJ), 2 runs (86 to 87 atoms): 257 to 263 s each on 16 vCPUs (AMD EPYC).", "relaxations with the learned potential PET-MAD and D3(BJ) (86 atoms): 156 s on 8 vCPUs (AMD EPYC).", "search for the step's paths with the learned potential PET-MAD and D3(BJ) (87 atoms): 397 s on 16 vCPUs (AMD EPYC).", "starts for a second search with the learned potential PET-MAD and D3(BJ) (87 atoms): 157 s on 8 vCPUs (AMD EPYC).", "searches for saddles and their ends with a learned potential, and not DFT (87 atoms): 95 s on one shared H100.", "first guesses at the step's saddles with the learned potential PET-MAD and D3(BJ) (87 atoms): 176 s on 16 vCPUs (AMD EPYC).", "relaxations with a learned potential, and not DFT (87 atoms): 31 s on one shared H100.", "checks of the proposed structures with the learned potential PET-MAD and D3(BJ) (87 atoms): 16 s on 8 vCPUs (AMD EPYC).", "search for open lines to the bond with the learned potential PET-MAD and D3(BJ) (87 atoms): 325 s on 16 vCPUs (AMD EPYC).", "search for an intact product with the learned potential PET-MAD and D3(BJ) (87 atoms): 519 s on 16 vCPUs (AMD EPYC).", "single points of a molecule or a capped cluster in HSE06-D3(BJ), ωB97M-V, r²SCAN+rVV10, in a triple-zeta basis, in PySCF, 3 runs (1 to 18 atoms): 7 to 159 s each on 8 vCPUs (AMD EPYC, Intel Xeon).", "CCSD(T) of a molecule or a capped cluster in a triple-zeta basis, with MP2 in a quadruple-zeta one, in PySCF, 2 runs (1 to 17 atoms): 4 to 92 s each on 8 vCPUs (AMD EPYC).", "CCSD(T) of a molecule or a capped cluster in a triple-zeta basis, with MP2 in a quadruple-zeta one, in PySCF (18 atoms): 437 s on 16 vCPUs (AMD EPYC)."]}